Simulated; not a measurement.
{"formula": "FeAl3Si2", "space_group": "Pbcn", "property": "phonon-limited electrical resistivity", "method": {"name": "Harmonic phonons and their coupling to the electrons by linear response in r²SCAN, without spin–orbit coupling, and then the Boltzmann equation, whose result our own script scales to the converged plasma energy", "program": "dft", "known_error": "In our tests it gave 0.35 to 1.6 times the measured resistivities of 37 compounds, and typically 0.85 times."}, "notes": ["The mesh of phonons stands for a supercell 11 Å wide. The electrons' smearing of 0.4 eV, with which the phonons were calculated, can hide a weak charge-density wave. For the sums over the Fermi surface, the phonons and their coupling were interpolated onto a much denser mesh.", "The resistivity that is given without an axis is the inverse of the conductivity's mean over directions, the mean free path is a mean too, and the plasma energy a root mean square.", "In our tests on 20 superconductors, λ in r²SCAN was typically 1.5 times the value inferred from experiment.", "The remaining notes are on the crystal's structure and ground state.", "r²SCAN puts the magnetic metals Cr, Fe and Co too low in energy beside many of their compounds, so one that has been made can seem unstable, most of all where that element is among its competing phases."], "structure": {"cell": {"a": 6.022, "b": 6.025, "c": 9.408}, "sites": [["Fe", "4c", 0, 0.0118, 0.25], ["Al", "4a", 0, 0, 0], ["Al", "8d", 0.1397, 0.3675, 0.1366], ["Si", "8d", 0.1636, 0.3275, 0.8451]], "relaxed_in": "r²SCAN", "starting_structure": "a calculated one from the Materials Project"}, "values": {"resistivity_300K_microohm_cm": 74, "resistivity_by_axis_300K_microohm_cm": {"a": 120, "b": 120, "c": 42}, "resistivity_rise_300K_percent_per_K": 0.4, "resistivity_77K_microohm_cm": 7.2, "resistivity_of_8nm_wire_along_best_of_three_axes_300K_microohm_cm": 53, "current_weighted_mean_free_path_300K_nm": 4.0, "drude_lifetime_300K_fs": 8.8, "electronic_thermal_conductivity_by_wiedemann_franz_300K_W_per_m_K": 9.9, "plasma_energy_eV": 2.7, "plasma_energy_by_axis_eV": {"a": 2.2, "b": 2.1, "c": 3.6}, "root_mean_square_fermi_speed_1e6_m_per_s": 0.37, "states_of_both_spins_at_fermi_level_per_eV_per_atom": 0.3, "electron_phonon_coupling_lambda": 0.51, "transport_electron_phonon_coupling": 0.52, "phonon_energy_below_which_half_of_the_transport_coupling_lies_meV": 26, "phonon_energy_below_which_half_of_the_resistivity_at_77K_lies_meV": 19}, "ground_state": {"method": "r²SCAN", "program": "dft", "energy_above_hull_meV_per_atom": 16, "magnetic_order": "none"}, "notes_on_the_results": {"notes": ["In μΩ cm, the resistivity is 1207 times the transport coupling, λ_tr, over the square of the plasma energy in eV, times 0.90 for how fully 300 K excites the phonons, and times 0.98 for the rest: the current favours the states that scatter least, and the bands change within kT of the Fermi level. The rise with temperature and the value at 77 K are by Ziman's formula, which at 77 K lay 10 to 80% above the full Boltzmann equation in our tests.", "The wire is a square one along c, the best of three directions at right angles, whose walls scatter every electron diffusely. Wires in other directions may differ: in our two tests on cubic metals, they gave up to 7% more in NiAl, and about twice as much in ReO₃.", "The mean free path isn't scaled to the converged plasma energy, and its convergence with the mesh for the Fermi surface wasn't checked. With an eighth of the points on the mesh for the Fermi surface, the resistivity comes out within 1%, and changes by up to 3% along single directions, and the wire's differs by 1%. The density of states on the mesh for the Fermi surface is 5% below the converged one, so λ is probably about as much too low. The figure that is given for the states at the Fermi level is the converged one, and not the mesh's. The phonons' own mesh wasn't refined. At q = (0, 0, 0.5), q = (0, 0.5, 0), q = (0, 0.5, 0.5), q = (0.5, 0, 0.5), q = (0.5, 0.5, 0) and q = (0.5, 0.5, 0.5) in the reciprocal axes of the cell that is given, where a distortion would double the primitive cell, the phonons are merely interpolated, so an instability there could be missed."]}, "run_times": {"this_property": ["r²SCAN single point (24 atoms, 36 k-points): 28 s on 4 vCPUs (Intel Xeon).", "r²SCAN single point (24 atoms, 280 k-points): 13 s on 16 vCPUs (AMD EPYC).", "r²SCAN relaxation (24 atoms, 120 k-points, 2 steps): 10 s on 16 vCPUs (AMD EPYC).", "r²SCAN DFPT electron–phonon coupling with its ground state, Boltzmann resistivity and Eliashberg equations (24 atoms, 108 k-points, 4-point q-mesh, 2,048-point fine k- and q-mesh): 10 h on 60 vCPUs (Intel Xeon).", "Together these used 614 vCPU-hours."]}}